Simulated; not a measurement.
{"formula": "Ti4C2AsSe", "space_group": "P-6m2", "property": "relaxed structure and formation energy", "method": {"name": "r²SCAN", "program": "dft", "known_error": "On compounds other than oxides and halides in our tests, it missed measured formation enthalpies by 0.06 eV per atom and volumes by 1.6% on average. Its competing phases and elements may have used any of our builds. Put on one zero, their energies agreed within 0.13 meV per atom in nine of ten, but about one magnetic run in fifty ended in another state."}, "notes": ["A learned potential took the relaxation's first steps, and DFT finished it. No distortion of lower symmetry was looked for, except any that an order of spins or orbitals brings, so the crystal may be unstable against one.", "The hull is built from a list of measured and predicted phases of these elements, in the same method. Most of those were relaxed by a learned potential and then loosely by DFT, which in a few left the potential's cell as it was.", "In our tests the cohesive energies of 22 transition metals missed by 0.4 eV per atom on average, and a compound carries its elements' errors in proportion.", "The states at the Fermi level are averaged over about 0.1 eV.", "A label such as Ti1 counts that element's sites, in the structure's order.", "Our list of phases has no other structure of this formula, so none was compared."], "structure": {"cell": {"a": 3.237, "c": 11.759}, "sites": [["Ti", "2g", 0, 0, 0.3445], ["Ti", "2h", "1/3", "2/3", 0.1551], ["C", "2i", "2/3", "1/3", 0.2507], ["As", "1a", 0, 0, 0], ["Se", "1d", "1/3", "2/3", 0.5]], "relaxed_in": "r²SCAN", "before_relaxation": {"source": "a calculated one from the Open Quantum Materials Database", "space_group": "P-6m2", "cell": {"a": 3.233, "c": 11.848}, "sites": [["Ti", "2g", 0, 0, 0.3444], ["Ti", "2h", "1/3", "2/3", 0.1562], ["C", "2i", "2/3", "1/3", 0.2506], ["As", "1a", 0, 0, 0], ["Se", "1d", "1/3", "2/3", 0.5]]}}, "values": {"formation_energy_eV_per_atom": -1.113, "energy_above_hull_meV_per_atom": 9, "cohesive_energy_eV_per_atom": 6.03, "band_gap_eV": 0.0, "states_at_fermi_level_per_eV_per_atom": 0.4, "unenhanced_sommerfeld_coefficient_mJ_per_K2_per_mol_of_atoms": 0.95, "density_g_per_cm3": 5.75, "volume_Å3_per_atom": 13.34, "magnetic_order": "none", "dimensions_of_bonding": 3, "is_polar": false, "nearest_neighbours_Å": {"Ti–C": 2.17, "Ti–As": 2.61, "Ti–Se": 2.61}, "neighbours": {"Ti1": "3 C at 2.17 Å, 3 Se at 2.61 Å and 9 Ti (3 at 2.91 and 6 at 3.24 Å) [TiC₃Se₃ octahedron, angles 77 to 96°]", "Ti2": "3 C at 2.18 Å, 3 As at 2.61 Å and 9 Ti (3 at 2.91 and 6 at 3.24 Å) [TiC₃As₃ octahedron, angles 77 to 96°]", "C": "6 Ti (3 at 2.17 and 3 at 2.18 Å)", "As": "6 Ti at 2.61 Å", "Se": "6 Ti at 2.61 Å"}, "lowest_mixture_of_other_formulas": [{"formula": "Ti2CSe", "space_group": "P6_3/mmc", "share_of_atoms": 0.5, "formation_energy_eV_per_atom": -1.22, "structure_is_by_analogy": true}, {"formula": "Ti3C2As", "space_group": "P6_3/mmc", "share_of_atoms": 0.375, "formation_energy_eV_per_atom": -1.012, "structure_is_from": "OQMD"}, {"formula": "TiAs", "space_group": "P6_3/mmc", "share_of_atoms": 0.125, "formation_energy_eV_per_atom": -1.06, "structure_is_from": "the Materials Project"}], "energy_above_that_mixture_meV_per_atom": 9}, "notes_on_the_results": {"notes": ["Through its 3 C and 3 Se, Ti1 shares a face with 1 Ti, edges with 9 Ti, and corners with 9 Ti (Ti–C/Se–Ti 138 to 180°). Through its 3 C and 3 As, Ti2 shares a face with 1 Ti, edges with 9 Ti, and corners with 9 Ti (Ti–C/As–Ti 138 to 180°).", "The formation energy is relative to ω-Ti (lower in r²SCAN than its usual form), graphite, black As (not its usual form) and trigonal Se.", "No lower state came from starting with parallel spins."]}, "run_times": {"relaxation_and_ground_state": ["The learned potential PET-MAD, first guess at the structure, which DFT may not use (8 atoms): 8 s on 4 vCPUs (AMD EPYC).", "r²SCAN single point, 5 runs (8 atoms): from 8 s (363 k-points, light settings) to 21 s (1,125 k-points) on 4 vCPUs (AMD EPYC), summing to 73 s.", "r²SCAN relaxation (8 atoms, 576 k-points, 5 steps): 27 s on 4 vCPUs (AMD EPYC).", "r²SCAN relaxation (8 atoms, 1,125 k-points, 4 steps): 10 s on 16 vCPUs (AMD EPYC).", "r²SCAN single point with band energies (8 atoms, 576 k-points, bands at 184 k-points): 27 s on 4 vCPUs (AMD EPYC).", "Together these used 12 vCPU-minutes."]}}